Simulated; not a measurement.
{"formula": "Ti3Ta3Ir2", "space_group": "R32", "property": "optical response and colour of a metal", "method": {"name": "r²SCAN", "program": "dft", "known_error": "In our tests on 21 metals, its reflectance near 633 nm missed the measured one by 4 percentage points in the median, but by 19 to 28 in copper, TiN and AuAl₂, and in an earlier test by 38 in VN."}, "notes": ["The spectrum is that of independent particles, without local fields or spin–orbit coupling. The free electrons' damping isn't calculated, but taken as 0.1 eV. The transitions between bands are smeared by 0.1 eV, and their lifetimes, which would smooth peaks and dips, are left out.", "A reflectance is a flat surface's at normal incidence, and the colour is that of its mirror reflection in daylight. They and ε are means over polarisations. The film is free-standing and has that mean ε, and the sunlight is AM1.5G. The sphere is far smaller than the wavelength, and a value for a range is a mean over photon energy.", "The lowest plasmon is taken as the first energy at which ε₁ rises through zero with an ε₂ under 2, or under 5 if that zero is sharp. The strongest peak of energy loss can lie far higher. Over 8 eV ε₁ often grazes zero, so the plasmon can be many eV wide, and another zero could have counted. Its energy hasn't been tested against measurement."], "structure": {"cell": {"a": 7.146, "c": 8.788}, "sites": [["Ti", "9d", 0.2471, 0, 0], ["Ta", "9e", 0.7464, 0, 0.5], ["Ir", "6c", 0, 0, 0.2528]], "relaxed_in": "r²SCAN", "starting_structure": "a calculated one from the Open Quantum Materials Database"}, "values": {"unscreened_plasma_energy_of_free_electrons_eV": 3.59, "polarisation_of_plasmon_and_onset": "none, as they are those of the mean ε", "lowest_plasmon_eV": 22.41, "interband_onset_eV": null, "reflectance_percent": {"450 nm": 64, "550 nm": 64, "633 nm": 64, "650 nm": 64}, "permittivity_at_633_nm": {"ε1": -2.5, "ε2": 36}, "interband_ε2": {"0.5 eV": 99, "0.75 eV": 57, "1 eV": 42, "1.25 eV": 37, "1.5 eV": 41, "2 eV": 35, "3 eV": 15, "5 eV": 13}, "plasmonic_quality_−ε1/ε2_at_633_nm": 0.07, "colour_CIELAB": {"L*": 84, "a*": -2, "b*": 0, "C*": 2}, "sunlight_absorbed_by_an_opaque_piece_percent": 36, "daylight_through_a_10_nm_film_percent": 12, "width_of_hyperbolic_range_eV": 0.0, "absorption_of_a_small_sphere_in_water_um2_per_um3": {"400 to 700 nm": 11, "700 to 1350 nm": 3.4}, "mean_interband_ε2_from_800_to_2500_nm": 50}, "ground_state": {"method": "r²SCAN", "program": "dft", "energy_above_hull_meV_per_atom": 0, "magnetic_order": "none"}, "notes_on_the_results": {"notes": ["The free electrons' plasma energy is 3.59 eV (3.5 across c and 3.7 along c). The mean ε₁ first rises through zero at 1.04 eV, but with an ε₂ of 41 that is too damped to count as a plasmon. The lowest zero that is sharp, or has little loss, is the plasmon at 22.41 eV.", "Up to 8 eV, the mean ε₂ of the transitions between bands has a local peak of 14 at 4.8 eV. It is already over 1 at 0.3 eV, the lowest energy that is looked at, so no onset is given. A clear window, in which it stays under 1 just above the plasmon, is looked for only where the plasmon lies under 5 eV.", "The absorption of a small sphere of it in water has no strong, clear peak between 0.5 and 5 eV, but rises to 41 μm² per μm³ by 5 eV. The sphere's plasmon needs ε₁ near −3.5 and a small ε₂.", "From 4.44 eV to 4.63 eV, ε₁ is negative for one polarisation and positive for another, and that is the widest of several such stretches. But to count as hyperbolic it has to be larger in size than ε₂ in both, and no such range is 0.05 eV wide. Within that stretch it comes nearest at 4.55 eV, where ε is 0.60 + 13i across c and −0.60 + 13i along c."]}, "run_times": {"this_property": ["r²SCAN single point with independent-particle optics (8 atoms, 500 k-points, 80 empty bands): 77 min on 4 vCPUs (AMD EPYC)."]}}